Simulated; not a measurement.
{"formula": "Na6HCl5", "space_group": "C2/m", "property": "electric field gradients and quadrupole couplings", "method": {"name": "r²SCAN", "program": "dft", "known_error": "In our tests on 74 crystals, 83 quadrupole couplings of various elements lay typically 10% from the measured ones, and within 25% four times in five, though small ones can be far off."}, "notes": ["The gradients are for atoms at rest. Vzz is the tensor's principal value of largest size. A coupling is the size of eQVzz/h, for the isotope's tabulated quadrupole moment Q (Stone, IAEA, INDC(NDS)-0833, 2021). A site's number counts its element's sites in the structure's order.", "Our tests had no ²H.", "The remaining notes are on the crystal's structure and ground state.", "The gap in r²SCAN is typically 20 to 30% too narrow, by our tests."], "caution": "Some of these results are doubtful; see the notes after them.", "structure": {"cell": {"a": 6.765, "b": 11.719, "c": 6.756, "beta": 109.48}, "sites": [["Na", "4i", 0.2362, 0, 0.7604], ["Na", "8j", 0.2399, 0.1589, 0.2425], ["H", "2a", 0, 0, 0], ["Cl", "2d", 0, 0.5, 0.5], ["Cl", "4g", 0, 0.3332, 0], ["Cl", "4h", 0, 0.1676, 0.5]], "relaxed_in": "r²SCAN", "starting_structure": "a calculated one from the Alexandria database"}, "values": {"sites": {"Na1": {"Vzz_1e21_V_per_m2": 0.32, "asymmetry": 0.17, "isotope": "23Na", "quadrupole_coupling_size_MHz": 0.796, "highest_NQR_line_MHz": 0.4}, "Na2": {"Vzz_1e21_V_per_m2": 0.33, "asymmetry": 0.09, "isotope": "23Na", "quadrupole_coupling_size_MHz": 0.839, "highest_NQR_line_MHz": 0.42}, "H": {"Vzz_1e21_V_per_m2": 0.005, "asymmetry": 0.37, "isotope": "2H", "quadrupole_coupling_size_MHz": 0.0004, "highest_NQR_line_MHz": 0.0003}, "Cl1": {"Vzz_1e21_V_per_m2": 1.18, "asymmetry": 0.61, "Vzz_axis": "at 43° to its shortest bond (to Na)", "isotope": "35Cl", "quadrupole_coupling_size_MHz": 2.33, "highest_NQR_line_MHz": 1.23}, "Cl2": {"Vzz_1e21_V_per_m2": -1.11, "asymmetry": 0.0, "Vzz_axis": "at 56° to its shortest bond (to Na)", "isotope": "35Cl", "quadrupole_coupling_size_MHz": 2.18, "highest_NQR_line_MHz": 1.09}, "Cl3": {"Vzz_1e21_V_per_m2": 0.77, "asymmetry": 0.97, "Vzz_axis": "at 40° to its shortest bond (to Na)", "isotope": "35Cl", "quadrupole_coupling_size_MHz": 1.51, "highest_NQR_line_MHz": 0.868}}}, "ground_state": {"method": "r²SCAN", "program": "dft", "energy_above_hull_meV_per_atom": 21, "magnetic_order": "none"}, "notes_on_the_results": {"notes": ["By Löwdin's projections, Cl1's p orbital along the axis of Vzz holds 1.92 electrons, and the two across it 1.93 each on average; Cl2's p orbital along the axis of Vzz holds 1.93 electrons, and the two across it 1.92 each on average; Cl3's p orbital along the axis of Vzz holds 1.92 electrons, and the two across it 1.93 each on average. These counts move charge from anions to cations, so they compare only between sites with like neighbours, and to about 0.03 electron. In our tests an imbalance of under 0.2 electron followed the gradient poorly.", "Where the asymmetry is near 1, Vzz's sign and axis say little."]}, "run_times": {"this_property": ["r²SCAN single point with electric field gradients (12 atoms, 180 k-points): 34 s on 4 vCPUs (Intel Xeon).", "r²SCAN single point (12 atoms, 180 k-points): 36 s on 4 vCPUs (Intel Xeon).", "Together these used 4.7 vCPU-minutes."]}}